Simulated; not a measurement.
{"formula": "Ba4SnTe5", "space_group": "I4", "property": "refractive index and optical absorption", "method": {"name": "r²SCAN+rVV10 by independent particles, moved to HSE06's gap, without excitons, local fields, phonons or spin–orbit coupling", "program": "dft", "known_error": "In our tests on 54 crystals with direct gaps over 1.2 eV, it missed the refractive index measured below the gap by 3% on average, while Abbe numbers were about a quarter too high, and absorption near the edge was often only half the measured."}, "notes": ["If p, d or f levels of Te form a band edge, spin–orbit coupling mixes them, which can brighten a weak or forbidden transition, though not one that parity forbids, and can shrink the spread between polarisations.", "The onsets share the error of HSE06's gap. In our tests on 150 semiconductors to which it gave 1 to 4 eV, HSE06 missed the measured gap by 0.3 eV on average, and was up to about 1 eV too narrow in ionic ones.", "Coordinates of k are in the reciprocal axes of the conventional cell.", "The remaining notes are on the crystal's structure and ground state.", "The gap in r²SCAN+rVV10 is typically 20 to 30% too narrow, by our tests.", "With spin–orbit coupling a gap in r²SCAN+rVV10 is usually too narrow, so it needn't be nearer the real one than the gap without."], "caution": "Some of these results are doubtful; see the notes after them.", "values": {"refractive_index_at_long_wavelengths": 2.58, "electronic_permittivity": 6.66, "refractive_index_at_589_nm": 2.92, "refractive_index_at_589_nm_by_polarisation": {"across c": 2.91, "along c": 2.93}, "birefringence_at_long_wavelengths": 0.036, "birefringence_at_589_nm": 0.025, "abbe_number": null, "onset_of_direct_absorption_at_1_per_μm_eV": 2.6, "onset_above_band_gap_eV": 0.3, "onset_of_direct_absorption_at_10_per_μm_eV": 2.65, "direct_absorption_at_589_nm_per_μm": 0, "efficiency_of_an_ideal_solar_cell_0.5_μm_thick_by_direct_absorption_percent": 9.8}, "structure": {"cell": {"a": 10.909, "c": 6.965}, "sites": [["Ba", "8c", 0.098, 0.2999, 0], ["Sn", "2a", 0, 0, 0.471], ["Te", "2a", 0, 0, 0.0463], ["Te", "8c", 0.0964, 0.2888, 0.4989]], "relaxed_in": "r²SCAN+rVV10", "starting_structure": "a calculated one from the Alexandria database"}, "ground_state": {"method": "r²SCAN+rVV10", "program": "dft", "energy_above_hull_meV_per_atom": 34, "magnetic_order": "none"}, "notes_on_the_results": {"notes": ["Every transition is moved up by 0.36 eV, which makes the least direct gap 2.46 eV, as in HSE06. The band gap in HSE06 is 2.29 eV, and without phonons nothing is absorbed between the two.", "The transition across r²SCAN+rVV10's least direct gap, at the zone-boundary point k = (0.5, 0.5, 0), is forbidden or nearly so: its Kane energy 2|p|²/m is under 0.01 eV. The first transition at that point whose mean Kane energy is 1 eV or more lies 0.56 eV higher.", "Some polarisation reaches 1 per μm at 2.59 eV, and at 2.67 eV all of them do, a spread of 0.08 eV. By axis, it is first reached at 2.67 eV across c and 2.59 eV along c.", "Up to 9 eV, the mean ε₂, smoothed, has peaks of 14 at 4.0 eV and 6.9 at 6.1 eV.", "The mean index rises by 0.5141 from 656 to 486 nm, for an Abbe number of 3.7, which doesn't count, since the crystal absorbs at or near those wavelengths.", "Sunlight (AM1.5G) offers 9.1 mA/cm² above the band gap of 2.29 eV, of which a film 500 nm thick on a mirror, with no reflection at its front, absorbs 5.4 by direct transitions. With only the radiative loss of a perfect absorber with that gap, a film's efficiency would be 9.8%.", "Spin–orbit coupling, which is left out, narrows the least direct gap by 0.10 eV, and may move the onsets by as much."]}, "run_times": {"this_property": ["HSE06 single point with band energies (10 atoms, 45 k-points, bands at 8 k-points): 74 s on 16 vCPUs (AMD EPYC).", "r²SCAN+rVV10 single point with independent-particle optics, 2 runs (10 atoms, 45 k-points): 63 s (1 k-point for the optics, 43 empty bands) and 6.0 min (89 empty bands) on 4 vCPUs (AMD EPYC).", "Together these used 48 vCPU-minutes."]}}